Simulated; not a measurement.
{"formula": "Eu3FeO6", "space_group": "Cmc2_1", "property": "effective masses", "method": {"name": "r²SCAN+U without spin–orbit coupling or phonons, as the bare bands' conductivity masses, averaged over each edge's carriers at 300 K", "program": "The DFT code and BoltzTraP2 26.3.1"}, "notes": ["A carrier's mass is the harmonic mean over directions.", "The distance to the next band is the least at one k-point, among the states within 0.1 eV of the edge.", "A density-of-states mass is that of one band with both spins which would hold as many carriers.", "Spin–orbit coupling on its heavy atoms can change the masses markedly.", "The moments are held in their order, which a real crystal may have lost at 300 K. Another order, even of nearly the same energy, can halve or double a heavy mass.", "Values are capped at 50 mₑ. A heavier mass is only rough, and the interpolation's noise can make it far too light.", "These masses can depend strongly on the U, and with the same U two codes differed by a quarter in one of our tests. Real carriers in such a crystal may hop as small polarons, which are left out.", "Coordinates of k are in the reciprocal axes of the conventional cell.", "The remaining notes are on the crystal's structure and ground state.", "r²SCAN puts Eu's filled 4f levels too high, which narrows the gap of a compound of divalent Eu or closes it, and its volume can be 5% too small. It also binds trivalent Eu too weakly, by about 0.6 eV for each Eu atom beyond its usual error, in our test against measurement.", "Beside the open 4f shell of trivalent Ce, Eu or Yb, the gap in r²SCAN+U usually opens at the 4f levels, and was 4 to 8 times too narrow in our tests on five oxides.", "r²SCAN+U can choose the wrong magnetic order, or give one to a crystal that really has none."], "caution": "Some of these results are doubtful; see the notes after them.", "values": {"electron_mass_mₑ": 30, "electron_masses_by_direction_mₑ": {"along c": 15, "along b": "over 50", "along a": "over 50"}, "electron_density_of_states_mass_mₑ": 19, "effective_density_of_conduction_states_at_300_K_per_cm3": 2.2e+21, "conduction_bottom_at": "near k = (0, 1, 0.23)", "distance_to_the_next_conduction_band_of_its_spin_eV": 0.0, "distance_to_the_conduction_bottom_of_the_other_spin_eV": 3.67, "hole_mass_mₑ": 3.4, "hole_masses_by_direction_mₑ": {"along a": 1.7, "along b": 6.0, "along c": 7.9}, "hole_density_of_states_mass_mₑ": 2.4, "effective_density_of_valence_states_at_300_K_per_cm3": 9.2e+19, "valence_top_at": "zone-boundary point k = (0, 1, 0)", "distance_to_the_next_valence_band_of_its_spin_eV": 0.07, "distance_to_the_valence_top_of_the_other_spin_eV": 0.6}, "structure": {"cell": {"a": 9.02, "b": 11.369, "c": 5.515}, "sites": [["Eu", "4a", 0, 0.1056, 0], ["Eu", "8b", 0.1928, 0.3937, 0.0394], ["Fe", "4a", 0, 0.3083, 0.5761], ["O", "4a", 0, 0.2851, 0.2377], ["O", "4a", 0, 0.4588, 0.7232], ["O", "8b", 0.155, 0.2363, 0.7551], ["O", "8b", 0.1602, 0.0155, 0.2713]], "relaxed_in": "r²SCAN+U (U = 2.5 eV on Fe)", "starting_structure": "a calculated one from the Materials Project"}, "ground_state": {"method": "r²SCAN+U", "program": "dft", "energy_above_hull_meV_per_atom": 2, "magnetic_order": "ferrimagnetic"}, "notes_on_the_results": {"notes": ["The conduction band comes within 0.02 eV of its bottom at the zone-boundary point k = (0, 1, 0) too.", "Electrons, whose edge lies at a point near k = (0, 1, 0.23): 15.4 mₑ along c, 50 along b and 65 along a, with a harmonic mean of 29.9. Their band comes within 0.02 eV of that edge at the zone-boundary point k = (0, 1, 0), where the gap counts as direct. Their density-of-states mass, that of one band with both spins which would hold as many carriers as all their valleys do, is 19.4 mₑ. At the edge's own wavevector, the next band of its spin lies 0.09 eV higher. Among the states within 0.1 eV of the edge, that vertical distance falls to zero. The other spin's edge lies about 3.67 eV higher.", "HSE06 puts the conduction bottom near k = (0, 0, 0.25), so the electrons' masses may differ from these.", "The gap of these bands, 0.30 eV, is well under HSE06's, 3.19, but HSE06 can overstate the gaps of such compounds, so either may be the nearer.", "The real crystal may be a metal, without these band edges.", "The remaining notes are on the crystal's structure and ground state.", "Its Eu has a moment of about 6 μB, which marks it as trivalent, or nearly so. The real trivalent ion has no moment in its ground state, since its orbital moment, which is left out here, cancels its spin. r²SCAN+U also puts its one empty majority-spin 4f level at or just above the Fermi level, which closes any real gap or makes it far too narrow."], "on_the_method": {"known_error": "We have no test on magnets or on bands as narrow as its electrons' and holes', whose masses depend strongly on the functional and the U, and whose real carriers often hop as small polarons."}}, "run_times": {"this_property": ["r²SCAN+U single point with band energies, 8 runs (20 atoms, 128 k-points, spin-polarised): from 26 s (bands at 1 k-point) to 95 s (bands at 160 k-points) on 16 vCPUs (AMD EPYC), summing to 9.5 min.", "BoltzTraP2, band interpolation and Boltzmann transport (20 atoms, 13 bands, 323 irreducible k-points): 6 s on 4 vCPUs (AMD EPYC).", "Together these used 2.5 vCPU-hours."]}}